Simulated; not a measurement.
{"formula": "OsF5", "space_group": "P2_1/c", "property": "Mössbauer parameters", "of": {"nucleus": "189Os"}, "method": {"name": "r²SCAN+rVV10", "program": "dft", "known_error": "These runs use the DFT code's usual PAW data, as the ground state did."}, "notes": ["The parameters are for atoms at rest. Velocities are for the γ ray of 36.2 keV. The coupling is eQVzz, for the ground level's tabulated quadrupole moment Q of +860 mb (Stone, IAEA, INDC(NDS)-0833, 2021). A site's number counts its element's sites in the structure's order.", "The hyperfine field rests on the calculated magnetic order, leaves out its orbital and dipolar parts, which can be as large, and isn't given as a value. It has hardly been tested at this nucleus, and may be several times off.", "The isomer shift is against a source of ¹⁸⁹Ir, from the density at the nucleus by a straight line that is fitted to the measured shifts of 5 sites. So few sites, none of them in an alloy, make the known error itself unsure, and three of them are complex ions, which we calculated in salts of our own choice. We haven't compared this nucleus's calculated couplings with measured ones.", "Spin–orbit coupling is left out, which can move the gradients at and beside Os. In our tests it moved some heavy elements' by next to nothing, and Bi's in Bi₂Se₃ by over half.", "The gradients are those of the magnetic state, whose order, uneven filling of the orbitals or slight distortion can give a site a gradient or an asymmetry that the structure's symmetry forbids.", "The gradient at Os depends on how its open d shell is filled, which spin–orbit coupling, left out here, can change. In our tests on four salts of Fe with nearly degenerate d orbitals, the splittings were mostly 1.6 to 3 times too large.", "The remaining notes are on the crystal's structure and ground state.", "Without a U, the gap in r²SCAN+rVV10 of a compound with moments on an open d shell can be several times too narrow.", "With spin–orbit coupling a gap in r²SCAN+rVV10 is usually too narrow, so it needn't be nearer the real one than the gap without.", "The magnetic orders were compared without spin–orbit coupling, which is strong on Os, and can change which is lowest.", "r²SCAN+rVV10 can choose the wrong magnetic order, or give one to a crystal that really has none."], "caution": "The crystal's structure or ground state is in some doubt; see the notes after the results.", "values": {"sites": {"Os1": {"isomer_shift_mm_per_s": 0.35, "quadrupole_coupling_mm_per_s": -24.11, "Vzz_1e21_V_per_m2": -33.9, "asymmetry": 0.03, "Vzz_axis": "towards a neighbouring F", "contact_hyperfine_field_T": null}, "Os2": {"isomer_shift_mm_per_s": 0.36, "quadrupole_coupling_mm_per_s": -23.97, "Vzz_1e21_V_per_m2": -33.7, "asymmetry": 0.08, "Vzz_axis": "towards a neighbouring F", "contact_hyperfine_field_T": null}}, "mean_isomer_shift_mm_per_s": 0.35}, "structure": {"cell": {"a": 5.315, "b": 9.738, "c": 12.173, "beta": 99.02}, "sites": [["Os", "4e", 0.0023, 0.2426, 0.4974], ["Os", "4e", 0.3142, 0.5011, 0.7052], ["F", "4e", 0.022, 0.5776, 0.7468], ["F", "4e", 0.0949, 0.6677, 0.1406], ["F", "4e", 0.0977, 0.1606, 0.1443], ["F", "4e", 0.1957, 0.0945, 0.5496], ["F", "4e", 0.2073, 0.59, 0.5552], ["F", "4e", 0.2792, 0.1674, 0.9529], ["F", "4e", 0.2822, 0.6716, 0.9514], ["F", "4e", 0.3965, 0.0867, 0.3386], ["F", "4e", 0.415, 0.5799, 0.3505], ["F", "4e", 0.5011, 0.6542, 0.7503]], "relaxed_in": "r²SCAN+rVV10", "starting_structure": "a calculated one from the Materials Project"}, "ground_state": {"method": "r²SCAN+rVV10", "program": "dft", "energy_above_hull_meV_per_atom": 0, "magnetic_order": "ferrimagnetic", "kind_of_order_is_decided_in_this_method": false}, "notes_on_the_results": {"notes": ["At Os1 the calculation gives a contact hyperfine field of size 133.0 T.", "At Os2 the calculation gives a contact hyperfine field of size 134.3 T.", "By Löwdin's projections in the DFT code, Os1's d orbitals hold 5.39 electrons, and dxy + dx²−y² − (dxz + dyz)/2 − dz² is −0.07, with z along the axis of Vzz; Os2's d orbitals hold 5.39 electrons, and dxy + dx²−y² − (dxz + dyz)/2 − dz² is −0.06, with z along the axis of Vzz. These counts move charge from anions to cations, so they compare only between sites with like neighbours, and to about 0.03 electron. A positive imbalance makes Vzz more positive, but uneven p orbitals, which aren't counted, often outweigh it.", "The remaining notes are on the crystal's structure and ground state.", "Its opposed Os moments are equal, as in an antiferromagnet, and it counts as ferrimagnetic only because no symmetry relates their sites.", "The ground state's band edges weren't searched for again with spin–orbit coupling, so its gap with that may be too wide."]}, "run_times": {"this_property": ["r²SCAN+rVV10 single point with electric field gradients (48 atoms, 72 k-points, spin-polarised): 2.0 min on 16 vCPUs (Intel Xeon).", "r²SCAN+rVV10 single point (48 atoms, 72 k-points, spin-polarised): 2.4 min on 16 vCPUs (Intel Xeon).", "Together these used 70 vCPU-minutes."]}}